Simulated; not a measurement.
{"formula": "FrPt2S3", "space_group": "R-3m", "property": "relaxed structure and formation energy", "method": {"name": "r²SCAN+rVV10", "program": "our DFT code", "known_error": "On compounds with a large volume per atom in our tests, it missed measured formation enthalpies by 0.06 eV per atom and volumes by 1.7% on average."}, "notes": ["The values with spin–orbit coupling rest on a further run, with no atom moved. All the others leave it out. In our tests on six compounds, our DFT code and VASP differed by 0.01 eV per atom on average in the coupling's effect on the formation energy.", "The hull is built from a list of measured and predicted phases of these elements, in the same method. Most of those were relaxed by a learned potential and then loosely by DFT, which in a few left the potential's cell as it was.", "A label such as Pt1 counts that element's sites, in the structure's order.", "The formation energy is relative to bcc Fr (a calculated form, as the solid has never been made), fcc Pt and orthorhombic S₈.", "Our list of phases has no other structure of this formula, so none was compared.", "Nearly all the compounds of Fr from which the hull is built are copies of like elements' compounds, so a missing competing phase is likelier than usual.", "Francium has no stable isotope, so this crystal is radioactive.", "The gap in r²SCAN+rVV10 is typically 20 to 30% too narrow, by our tests.", "With spin–orbit coupling a gap in r²SCAN+rVV10 is usually too narrow, so it needn't be nearer the real one than the gap without."], "values": {"formation_energy_eV_per_atom": -0.8, "energy_above_hull_meV_per_atom": 0, "band_gap_eV": 1.44, "gap_is_direct": false, "least_direct_gap_eV": 1.47, "density_g_per_cm3": 7.59, "volume_Å3_per_atom": 25.86, "magnetic_order": "none", "formation_energy_with_spin_orbit_eV_per_atom": -0.788, "band_gap_with_spin_orbit_eV": 1.33, "least_direct_gap_with_spin_orbit_eV": 1.33, "dimensions_of_bonding": 3, "is_polar": false, "nearest_neighbours_Å": {"Pt–S": 2.34, "Fr–Pt": 3.6}, "neighbours": {"Fr": "3 Pt at 3.60 Å, 9 S (3 at 3.66 and 6 at 3.97 Å) and 3 Fr at 4.26 Å [3 more S at 4.60 Å]", "Pt1": "6 S at 2.40 Å [PtS₆ octahedron, angles 82 to 98°]", "Pt2": "4 S at 2.34 Å, 6 Pt at 3.54 Å and 2 Fr at 3.60 Å", "S": "3 Pt (2 at 2.34 and 1 at 2.40 Å) and 3 Fr (1 at 3.66 and 2 at 3.97 Å)"}, "lowest_mixture_of_other_formulas": [{"formula": "Fr2Pt3S4", "space_group": "Fmmm", "share_of_atoms": 0.75, "formation_energy_eV_per_atom": -0.851, "structure_is_by_analogy": true}, {"formula": "PtS2", "space_group": "P-3m1", "share_of_atoms": 0.25, "formation_energy_eV_per_atom": -0.444, "structure_is_from": "the Materials Project"}], "energy_above_that_mixture_meV_per_atom": -51}, "structure": {"cell": {"a": 7.076, "c": 21.473}, "sites": [["Fr", "6c", 0, 0, 0.195], ["Pt", "3a", 0, 0, 0], ["Pt", "9e", 0.5, 0, 0], ["S", "18h", 0.1627, 0.8373, 0.6118]], "relaxed_in": "r²SCAN+rVV10", "before_relaxation": {"source": "a guess, made by putting other elements into another crystal's structure, with its cell estimated from like compounds, by learned potentials and a fit to DFT's volumes", "space_group": "R-3m", "cell": {"a": 7.169, "c": 21.481}, "sites": [["Fr", "6c", 0, 0, 0.1939], ["Pt", "3a", 0, 0, 0], ["Pt", "9e", 0.5, 0, 0], ["S", "18h", 0.1626, 0.8374, 0.612]]}}, "notes_on_the_results": {"notes": ["DFT reaches this structure both by itself and after a learned potential has taken the relaxation's first steps. No distortion of lower symmetry was looked for, except any that an order of spins or orbitals brings, so the crystal may be unstable against one.", "Through its 6 S, Pt1 shares edges with 6 Pt. Through its 4 S, Pt2 shares edges with 2 Pt, and corners with 4 Pt (Pt–S–Pt 98°). That count leaves out Fr.", "The relaxed crystal is itself among the listed phases, one built by analogy with a form of KPt₂S₃.", "No moments survive from a start with parallel spins.", "The band gap is indirect, from a point near k = (0.21, 0.26, 1.44) to the zone-boundary point k = (0, 0.5, 1). At their nearest, the two edges' k-points lie 0.27 Å⁻¹ apart. The least direct gap lies at the zone-boundary point k = (0, 0.5, 1). Here k is in the reciprocal axes of the conventional cell."]}, "run_times": {"relaxation_and_ground_state": ["The learned potential PET-MAD, first guess at the structure, which DFT may not use (12 atoms): 21 s on 4 vCPUs (AMD EPYC).", "Our DFT code, r²SCAN+rVV10 single point, 4 runs (12 atoms): from 22 s (25 k-points) to 89 s (50 k-points, spin-polarised) on 4 vCPUs (Intel Xeon), summing to 3.9 min.", "Our DFT code, r²SCAN+rVV10 relaxation, 2 runs (12 atoms): 1.8 min (25 k-points, 4 steps) and 2.6 min (36 k-points, 6 steps) on 4 vCPUs (Intel Xeon).", "Our DFT code, r²SCAN+rVV10 single point with band energies, 2 runs (12 atoms, 50 k-points): 14 s (bands at 36 k-points) and 16 s (bands at 41 k-points) on 16 vCPUs (Intel Xeon).", "Our DFT code, r²SCAN+rVV10 single point with band energies (12 atoms, 50 k-points, bands at 15 k-points): 42 s on 4 vCPUs (Intel Xeon).", "Our DFT code, r²SCAN+rVV10+SOC single point with band energies, 2 runs (12 atoms, 25 k-points): 25 s (bands at 10 k-points) and 4.5 min (with a search for the band edges over many further k-points) on 16 vCPUs.", "Together these used 2.1 vCPU-hours."]}}